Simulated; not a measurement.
{"material": "amorphous Ti₀.₈Ho₀.₂O₁.₉ on Si", "family": "amorphous insulators on silicon, germanium and other cubic channels", "design": {"channel": "Si", "host": "Ti", "guest": "Ho", "share": 0.2, "nitrogen": 0}, "what": "one periodic stack of amorphous Ti₀.₈Ho₀.₂O₁.₉ and Si(001), with two interfaces", "formula": "Ho8Ti32O92Si88", "method": "A stack is periodic, with two abrupt interfaces on Si(001), and has no native oxide, interlayer, hydrogen or fixed charge. The insulator has just enough extra anions to take the electrons of the faces' cut bonds. The insulator was melted and quenched between the faces by the learned potential PET-MAD, with every mass set to 25 u, under restraints that keep the channel whole, its back bonds free of anions, the anions apart and the film unpolarised. Then r²SCAN relaxed it for up to about eight steps at one k-point, with the channel's inner planes held, and lined up the two sides by the potentials at their atoms. The insulator's edges are medians over 6 cells of the glass alone, which PET-MAD quenched and r²SCAN relaxed. They are from PBE0 with 1/ε∞ of exact exchange, in one snapshot of PET-MAD's zero-point and 300 K vibrations. The channel's edges are HSE06's at r²SCAN's lattice, with the valence edge raised as spin–orbit coupling raises r²SCAN's. The code is our DFT code, but for the channel's lattice and spin–orbit shift and the glass's ε∞, which are VASP's.", "check_against_measurements": {"summary": "This method failed its check, against internal photoemission from one group on 12 channels and photoemission from seven groups on silicon. Between channels, a change in the insulator's conduction edge over the channel's valence edge was 0.68 eV off (root mean square), where 0.5 was allowed and predicting no change gives 0.70. A change of insulator was 0.69 eV off for electrons, against 0.64, and 0.87 for holes, against 0.92. Without silica, both were about twice as far off as predicting no change. Against internal photoemission, the conduction edges of insulators other than silica lay 0.5 eV too low on silicon, on average, and 0.5 eV too high on germanium. Barriers for holes were 0.7 eV too high on average, and Al₂O₃'s and HfO₂'s on silicon 0.9 to 2.3 eV too high. Nine of the alloy channels weren't compared, SiGe among them. The channel's gap, which the barrier for electrons subtracts, is unchecked, as are the density, the permittivity and the bonds.", "properties": {}}, "known_limit": "Where our DFT code holds a lanthanide's 4f shell in the core, it uses pslibrary's PAW files with an added f projector. That projector was set by agreement with VASP, so a repeat in VASP isn't wholly independent.", "caveats": ["The potential feels no long-range field, and it sets where the ions near the interface end up, and so the interface's dipole. Melting eight pairs again in r²SCAN moved their mean barriers by up to 0.7 eV, and the standard errors leave that out.", "A stack has a gap if r²SCAN gives it over 0.3 eV at its one k-point. The others are averaged in, and the mean is unsound if they are the majority.", "The learned potential treated Ho as Y. DFT has Ho with its 4f shell in the core, so the edges leave out any 4f levels.", "By our own rule, a cell is partly crystallised if its cations' strongest Bragg peak is over half a perfect crystal's. Glassy ones have 0.15 to 0.4 of it, and some lie between.", "The hybrid's gaps of these glasses can miss those of real films by about 2 eV either way. Silica's is 9.9 eV against a measured 8.9 (Afanas'ev and Stesmans, 2000)."], "against_photoemission": "This very pair wasn't compared. In the check's TiO₂ on Si, the barrier for holes is 1.13 eV above one group's measured value. This design may miss by another amount.", "this_stack": {"electron_barrier_ev": 0.43, "hole_barrier_ev": 3.242, "r2scan_gap_at_one_k_point_ev": 0.666}, "mean_of_all_stacks": {"electron_barrier_ev": null, "hole_barrier_ev": null, "percent_with_a_gap": 20.0}, "partly_crystallised": false, "strongest_bragg_peak_of_the_cations": 0.168, "mean_atom_of_the_channel_faces": {"bonds_to_insulator_anions": 2.0, "bonds_to_insulator_cations": 0.0, "bonds_along_the_face": 0.0, "share_with_under_four_bonds": 0.0}, "largest_force_left_ev_angstrom": 0.068, "quench_ps": 13.8, "structure_from_learned_potential": {"lattice_angstrom": [[10.88, 0.0, 0.0], [0.0, 10.88, 0.0], [0.0, 0.0, 31.428]], "sites_fractional": [["Si", 0.031, 0.0034, 0.4344], ["Si", 0.2249, 0.2228, 0.4341], ["Si", 0.9743, 0.4744, 0.437], ["Si", 0.256, 0.7705, 0.4274], ["Si", 0.4669, 0.9698, 0.4317], ["Si", 0.7725, 0.2628, 0.431], ["Si", 0.5192, 0.5213, 0.434], ["Si", 0.7401, 0.713, 0.4324], ["Si", 0.1213, 0.3715, 0.3928], ["Si", 0.3705, 0.1213, 0.3896], ["Si", 0.1264, 0.8792, 0.3832], ["Si", 0.3736, 0.6232, 0.3904], ["Si", 0.6239, 0.3726, 0.3909], ["Si", 0.8804, 0.1146, 0.392], ["Si", 0.6262, 0.8674, 0.3934], ["Si", 0.8761, 0.6118, 0.3876], ["Si", 0.9986, 0.2471, 0.3474], ["Si", 0.2516, 0.0035, 0.3433], ["Si", 0.997, 0.7465, 0.3458], ["Si", 0.2472, 0.4965, 0.3481], ["Si", 0.4982, 0.2485, 0.3476], ["Si", 0.7481, 0.9963, 0.3486], ["Si", 0.5002, 0.7485, 0.347], ["Si", 0.7463, 0.4945, 0.3451], ["Si", 0.125, 0.125, 0.3029], ["Si", 0.375, 0.375, 0.3029], ["Si", 0.125, 0.625, 0.3029], ["Si", 0.375, 0.875, 0.3029], ["Si", 0.625, 0.125, 0.3029], ["Si", 0.875, 0.375, 0.3029], ["Si", 0.625, 0.625, 0.3029], ["Si", 0.875, 0.875, 0.3029], ["Si", 0.0, 0.0, 0.2596], ["Si", 0.25, 0.25, 0.2596], ["Si", 0.0, 0.5, 0.2596], ["Si", 0.25, 0.75, 0.2596], ["Si", 0.5, 0.0, 0.2596], ["Si", 0.75, 0.25, 0.2596], ["Si", 0.5, 0.5, 0.2596], ["Si", 0.75, 0.75, 0.2596], ["Si", 0.125, 0.375, 0.2164], ["Si", 0.375, 0.125, 0.2164], ["Si", 0.125, 0.875, 0.2164], ["Si", 0.375, 0.625, 0.2164], ["Si", 0.625, 0.375, 0.2164], ["Si", 0.875, 0.125, 0.2164], ["Si", 0.625, 0.875, 0.2164], ["Si", 0.875, 0.625, 0.2164], ["Si", 0.0, 0.25, 0.1731], ["Si", 0.25, 0.0, 0.1731], ["Si", 0.0, 0.75, 0.1731], ["Si", 0.25, 0.5, 0.1731], ["Si", 0.5, 0.25, 0.1731], ["Si", 0.75, 0.0, 0.1731], ["Si", 0.5, 0.75, 0.1731], ["Si", 0.75, 0.5, 0.1731], ["Si", 0.125, 0.125, 0.1298], ["Si", 0.375, 0.375, 0.1298], ["Si", 0.125, 0.625, 0.1298], ["Si", 0.375, 0.875, 0.1298], ["Si", 0.625, 0.125, 0.1298], ["Si", 0.875, 0.375, 0.1298], ["Si", 0.625, 0.625, 0.1298], ["Si", 0.875, 0.875, 0.1298], ["Si", 0.9982, 0.0018, 0.0858], ["Si", 0.2471, 0.2533, 0.0874], ["Si", 0.9968, 0.5032, 0.0861], ["Si", 0.25, 0.7496, 0.0841], ["Si", 0.4995, 0.0013, 0.0848], ["Si", 0.7462, 0.2544, 0.0837], ["Si", 0.4979, 0.5015, 0.0846], ["Si", 0.7439, 0.7567, 0.0861], ["Si", 0.1218, 0.3777, 0.0438], ["Si", 0.3763, 0.1352, 0.0441], ["Si", 0.1255, 0.8792, 0.0414], ["Si", 0.3662, 0.6173, 0.0388], ["Si", 0.6263, 0.3853, 0.0381], ["Si", 0.8718, 0.1264, 0.0413], ["Si", 0.6172, 0.875, 0.0387], ["Si", 0.8704, 0.6313, 0.0444], ["Si", 0.0213, 0.2337, 0.0008], ["Si", 0.2353, 0.0301, 0.0016], ["Si", 0.9734, 0.7738, 0.0009], ["Si", 0.2475, 0.4762, 0.993], ["Si", 0.4691, 0.2839, 0.9983], ["Si", 0.7656, 0.984, 0.9969], ["Si", 0.5138, 0.7196, 0.9961], ["Si", 0.74, 0.5339, 0.9949], ["O", 0.6612, 0.0146, 0.5432], ["O", 0.2615, 0.4468, 0.7332], ["O", 0.8977, 0.226, 0.7881], ["Ti", 0.2203, 0.3247, 0.6845], ["O", 0.9605, 0.8036, 0.7804], ["O", 0.343, 0.6753, 0.6069], ["O", 0.5256, 0.1516, 0.6118], ["O", 0.7365, 0.6049, 0.7418], ["Ti", 0.0404, 0.1617, 0.9112], ["O", 0.7435, 0.7241, 0.8207], ["O", 0.5176, 0.426, 0.723], ["O", 0.0236, 0.4488, 0.7755], ["Ti", 0.2346, 0.1211, 0.753], ["O", 0.8686, 0.8765, 0.9898], ["Ti", 0.8215, 0.7624, 0.6406], ["O", 0.1256, 0.1157, 0.4477], ["O", 0.0549, 0.0323, 0.7695], ["O", 0.2985, 0.9808, 0.958], ["O", 0.6275, 0.6197, 0.4469], ["O", 0.1428, 0.8198, 0.7159], ["O", 0.5954, 0.8383, 0.7533], ["O", 0.5811, 0.3222, 0.7967], ["O", 0.362, 0.8672, 0.445], ["O", 0.7105, 0.2632, 0.563], ["O", 0.8796, 0.1391, 0.8827], ["Ti", 0.6614, 0.1761, 0.6549], ["O", 0.3777, 0.2214, 0.7403], ["Ti", 0.3428, 0.8603, 0.9209], ["O", 0.8146, 0.0116, 0.7341], ["O", 0.1321, 0.2336, 0.7285], ["O", 0.9967, 0.0448, 0.6827], ["Ti", 0.9616, 0.9206, 0.7284], ["O", 0.2223, 0.4685, 0.5402], ["O", 0.5661, 0.3959, 0.8812], ["O", 0.1582, 0.7197, 0.4621], ["O", 0.0605, 0.1983, 0.8462], ["O", 0.6898, 0.2553, 0.7103], ["O", 0.6264, 0.6276, 0.9817], ["Ti", 0.2951, 0.5217, 0.5996], ["Ti", 0.3011, 0.8361, 0.7322], ["O", 0.9522, 0.4082, 0.5716], ["Ho", 0.6891, 0.477, 0.6854], ["O", 0.8354, 0.7359, 0.4714], ["O", 0.7687, 0.8154, 0.5868], ["Ho", 0.9881, 0.5352, 0.9169], ["O", 0.1637, 0.511, 0.9529], ["O", 0.2682, 0.1356, 0.811], ["O", 0.1979, 0.2232, 0.9064], ["Ti", 0.0019, 0.7418, 0.4876], ["O", 0.6197, 0.1038, 0.8721], ["Ti", 0.9855, 0.4957, 0.6528], ["O", 0.8413, 0.87, 0.8947], ["O", 0.4429, 0.761, 0.9529], ["Ti", 0.0576, 0.5228, 0.5474], ["O", 0.3764, 0.6756, 0.7322], ["Ti", 0.1958, 0.4793, 0.7882], ["O", 0.0637, 0.6081, 0.6827], ["O", 0.9812, 0.2719, 0.9517], ["Ti", 0.5519, 0.2996, 0.5859], ["Ti", 0.0228, 0.8505, 0.9075], ["O", 0.4831, 0.2489, 0.5272], ["O", 0.4266, 0.4253, 0.5738], ["Ti", 0.765, 0.0271, 0.8918], ["O", 0.8082, 0.9831, 0.8242], ["Ti", 0.8725, 0.8187, 0.8356], ["O", 0.0041, 0.9135, 0.4746], ["Ti", 0.5035, 0.436, 0.8285], ["O", 0.5132, 0.0406, 0.4738], ["Ho", 0.1638, 0.7589, 0.6434], ["O", 0.2786, 0.2871, 0.4769], ["O", 0.4274, 0.9098, 0.8771], ["Ti", 0.027, 0.0085, 0.6267], ["Ti", 0.6463, 0.9874, 0.7351], ["O", 0.6575, 0.8047, 0.6568], ["Ho", 0.9241, 0.2364, 0.7152], ["O", 0.8898, 0.7937, 0.6989], ["O", 0.0086, 0.5347, 0.4833], ["O", 0.5247, 0.2229, 0.9552], ["O", 0.7454, 0.0481, 0.63], ["O", 0.0729, 0.349, 0.6569], ["Ti", 0.5432, 0.2383, 0.8983], ["O", 0.1872, 0.9648, 0.6237], ["O", 0.5738, 0.0893, 0.7728], ["Ti", 0.6616, 0.9374, 0.5951], ["O", 0.341, 0.4031, 0.8189], ["O", 0.9904, 0.7124, 0.8646], ["Ti", 0.3976, 0.5322, 0.7056], ["O", 0.8986, 0.4335, 0.8619], ["O", 0.291, 0.2164, 0.6527], ["O", 0.9805, 0.8446, 0.625], ["O", 0.1176, 0.5663, 0.6042], ["O", 0.296, 0.0104, 0.715], ["O", 0.8336, 0.5954, 0.6384], ["Ti", 0.5403, 0.2572, 0.7464], ["Ho", 0.1567, 0.8102, 0.8224], ["Ti", 0.3685, 0.3784, 0.5149], ["O", 0.1743, 0.6371, 0.7886], ["O", 0.0282, 0.9418, 0.8488], ["O", 0.3614, 0.3799, 0.982], ["O", 0.1346, 0.1375, 0.99], ["Ho", 0.4494, 0.0413, 0.8281], ["O", 0.97, 0.1271, 0.5871], ["Ho", 0.3757, 0.0358, 0.6483], ["O", 0.3698, 0.8311, 0.6719], ["Ti", 0.238, 0.2626, 0.8527], ["O", 0.5204, 0.5974, 0.6641], ["O", 0.8916, 0.4457, 0.7003], ["Ti", 0.6394, 0.6877, 0.7783], ["Ti", 0.9522, 0.0783, 0.8163], ["O", 0.1377, 0.4081, 0.8431], ["O", 0.1962, 0.8113, 0.8941], ["O", 0.0408, 0.0029, 0.9298], ["O", 0.454, 0.4717, 0.4779], ["Ti", 0.8696, 0.2604, 0.589], ["O", 0.7299, 0.0335, 0.9496], ["O", 0.0227, 0.693, 0.5412], ["Ti", 0.4945, 0.7561, 0.6432], ["O", 0.3059, 0.4687, 0.6556], ["O", 0.3147, 0.8905, 0.7873], ["O", 0.5316, 0.5862, 0.8059], ["Ho", 0.9508, 0.6233, 0.7428], ["O", 0.8313, 0.2647, 0.6444], ["O", 0.6112, 0.3516, 0.636], ["Ti", 0.6052, 0.1331, 0.5098], ["O", 0.7135, 0.1998, 0.4727], ["O", 0.8287, 0.507, 0.9554], ["O", 0.0116, 0.7296, 0.9521], ["O", 0.4059, 0.2089, 0.8688], ["O", 0.4972, 0.8887, 0.6033], ["O", 0.5651, 0.0591, 0.6879], ["Ti", 0.9763, 0.3524, 0.8239], ["O", 0.8728, 0.3663, 0.4463]]}, "structure_after_r2scan": {"lattice_angstrom": [[10.88, 0.0, 0.0], [0.0, 10.88, 0.0], [0.0, 0.0, 31.428]], "sites_fractional": [["Si", 0.0334, 0.0126, 0.4346], ["Si", 0.2307, 0.2244, 0.4344], ["Si", 0.9796, 0.4681, 0.4383], ["Si", 0.2544, 0.7707, 0.4274], ["Si", 0.4649, 0.9649, 0.4317], ["Si", 0.7724, 0.2665, 0.4298], ["Si", 0.5253, 0.5255, 0.434], ["Si", 0.7434, 0.7142, 0.4324], ["Si", 0.1256, 0.3711, 0.393], ["Si", 0.3734, 0.1203, 0.3902], ["Si", 0.126, 0.8818, 0.3841], ["Si", 0.3746, 0.6237, 0.3914], ["Si", 0.625, 0.3758, 0.3905], ["Si", 0.8807, 0.1175, 0.3922], ["Si", 0.6278, 0.8676, 0.394], ["Si", 0.8807, 0.6111, 0.3893], ["Si", 0.0005, 0.248, 0.3474], ["Si", 0.2522, 0.0046, 0.3435], ["Si", 0.9977, 0.7473, 0.3462], ["Si", 0.2491, 0.4976, 0.348], ["Si", 0.4992, 0.2492, 0.3474], ["Si", 0.7489, 0.9971, 0.3486], ["Si", 0.5008, 0.7491, 0.3473], ["Si", 0.7495, 0.4968, 0.3453], ["Si", 0.125, 0.125, 0.3029], ["Si", 0.375, 0.375, 0.3029], ["Si", 0.125, 0.625, 0.3029], ["Si", 0.375, 0.875, 0.3029], ["Si", 0.625, 0.125, 0.3029], ["Si", 0.875, 0.375, 0.3029], ["Si", 0.625, 0.625, 0.3029], ["Si", 0.875, 0.875, 0.3029], ["Si", 0.0, 0.0, 0.2596], ["Si", 0.25, 0.25, 0.2596], ["Si", 0.0, 0.5, 0.2596], ["Si", 0.25, 0.75, 0.2596], ["Si", 0.5, 0.0, 0.2596], ["Si", 0.75, 0.25, 0.2596], ["Si", 0.5, 0.5, 0.2596], ["Si", 0.75, 0.75, 0.2596], ["Si", 0.125, 0.375, 0.2164], ["Si", 0.375, 0.125, 0.2164], ["Si", 0.125, 0.875, 0.2164], ["Si", 0.375, 0.625, 0.2164], ["Si", 0.625, 0.375, 0.2164], ["Si", 0.875, 0.125, 0.2164], ["Si", 0.625, 0.875, 0.2164], ["Si", 0.875, 0.625, 0.2164], ["Si", 0.0, 0.25, 0.1731], ["Si", 0.25, 0.0, 0.1731], ["Si", 0.0, 0.75, 0.1731], ["Si", 0.25, 0.5, 0.1731], ["Si", 0.5, 0.25, 0.1731], ["Si", 0.75, 0.0, 0.1731], ["Si", 0.5, 0.75, 0.1731], ["Si", 0.75, 0.5, 0.1731], ["Si", 0.125, 0.125, 0.1298], ["Si", 0.375, 0.375, 0.1298], ["Si", 0.125, 0.625, 0.1298], ["Si", 0.375, 0.875, 0.1298], ["Si", 0.625, 0.125, 0.1298], ["Si", 0.875, 0.375, 0.1298], ["Si", 0.625, 0.625, 0.1298], ["Si", 0.875, 0.875, 0.1298], ["Si", 0.9985, 0.001, 0.0851], ["Si", 0.2493, 0.2511, 0.0885], ["Si", 0.9979, 0.5022, 0.0873], ["Si", 0.2506, 0.7496, 0.0846], ["Si", 0.5003, 0.0007, 0.0854], ["Si", 0.7477, 0.252, 0.0846], ["Si", 0.4973, 0.5013, 0.0855], ["Si", 0.745, 0.7565, 0.0871], ["Si", 0.1259, 0.3777, 0.0462], ["Si", 0.3766, 0.133, 0.0446], ["Si", 0.1256, 0.8745, 0.0407], ["Si", 0.3698, 0.6209, 0.0398], ["Si", 0.6234, 0.3797, 0.0408], ["Si", 0.8722, 0.1278, 0.0401], ["Si", 0.6208, 0.8759, 0.0398], ["Si", 0.869, 0.6274, 0.0464], ["Si", 0.0266, 0.2367, 0.0026], ["Si", 0.2339, 0.0298, 0.0031], ["Si", 0.9707, 0.7663, 0.0024], ["Si", 0.2556, 0.4754, 0.9976], ["Si", 0.4717, 0.2797, 0.9995], ["Si", 0.7688, 0.9798, 0.9974], ["Si", 0.5195, 0.7225, 0.9982], ["Si", 0.7337, 0.5269, 0.0004], ["O", 0.6744, 0.0277, 0.5427], ["O", 0.2783, 0.4645, 0.7336], ["O", 0.9281, 0.2522, 0.7839], ["Ti", 0.2338, 0.3449, 0.6833], ["O", 0.9741, 0.819, 0.7717], ["O", 0.3641, 0.6875, 0.6052], ["O", 0.5383, 0.1622, 0.6121], ["O", 0.7505, 0.6129, 0.7402], ["Ti", 0.0488, 0.1588, 0.9125], ["O", 0.7794, 0.7412, 0.8169], ["O", 0.5328, 0.4376, 0.7243], ["O", 0.0451, 0.4942, 0.7802], ["Ti", 0.2533, 0.1356, 0.7501], ["O", 0.8746, 0.8752, 0.9893], ["Ti", 0.8332, 0.7691, 0.6373], ["O", 0.1294, 0.1212, 0.4495], ["O", 0.067, 0.0547, 0.7595], ["O", 0.3076, 0.9902, 0.9598], ["O", 0.6325, 0.6225, 0.4494], ["O", 0.1559, 0.8301, 0.7106], ["O", 0.616, 0.8509, 0.7549], ["O", 0.609, 0.3354, 0.7977], ["O", 0.3594, 0.8652, 0.4471], ["O", 0.7275, 0.2812, 0.5653], ["O", 0.879, 0.1529, 0.895], ["Ti", 0.6726, 0.1837, 0.654], ["O", 0.3991, 0.2271, 0.7458], ["Ti", 0.3498, 0.8682, 0.9242], ["O", 0.8315, 0.0268, 0.731], ["O", 0.1519, 0.2552, 0.7285], ["O", 0.0124, 0.0555, 0.6769], ["Ti", 0.9771, 0.9291, 0.7234], ["O", 0.2379, 0.4766, 0.5404], ["O", 0.5782, 0.3924, 0.8826], ["O", 0.1511, 0.7234, 0.4621], ["O", 0.0605, 0.2059, 0.8488], ["O", 0.7028, 0.2643, 0.7105], ["O", 0.6276, 0.6252, 0.9844], ["Ti", 0.31, 0.5337, 0.5977], ["Ti", 0.3118, 0.8496, 0.7296], ["O", 0.967, 0.426, 0.5794], ["Ho", 0.7031, 0.4827, 0.6849], ["O", 0.841, 0.7414, 0.4713], ["O", 0.7862, 0.8259, 0.5833], ["Ho", 0.9869, 0.4919, 0.9302], ["O", 0.1694, 0.5097, 0.9581], ["O", 0.2707, 0.1395, 0.8105], ["O", 0.2078, 0.2224, 0.906], ["Ti", 0.0026, 0.7636, 0.4881], ["O", 0.6258, 0.0954, 0.8721], ["Ti", 0.9942, 0.5018, 0.6486], ["O", 0.862, 0.8769, 0.8904], ["O", 0.4578, 0.7721, 0.9537], ["Ti", 0.0687, 0.5303, 0.5446], ["O", 0.3867, 0.6901, 0.7315], ["Ti", 0.2243, 0.4988, 0.7905], ["O", 0.0699, 0.618, 0.6786], ["O", 0.9986, 0.2863, 0.9533], ["Ti", 0.5669, 0.3104, 0.5852], ["Ti", 0.0243, 0.8323, 0.911], ["O", 0.4932, 0.2515, 0.5288], ["O", 0.4399, 0.4312, 0.5743], ["Ti", 0.7772, 0.0301, 0.8929], ["O", 0.8406, 0.0059, 0.8228], ["Ti", 0.9118, 0.8433, 0.8291], ["O", 0.0051, 0.9305, 0.4775], ["Ti", 0.5279, 0.4474, 0.8298], ["O", 0.509, 0.0331, 0.4753], ["Ho", 0.1773, 0.7663, 0.6407], ["O", 0.2865, 0.2877, 0.4779], ["O", 0.3898, 0.9105, 0.8697], ["Ti", 0.0449, 0.0151, 0.6221], ["Ti", 0.6635, 0.0004, 0.735], ["O", 0.6717, 0.8105, 0.6525], ["Ho", 0.9467, 0.239, 0.7116], ["O", 0.8993, 0.8044, 0.6938], ["O", 0.0229, 0.5083, 0.4869], ["O", 0.5282, 0.2222, 0.9552], ["O", 0.7554, 0.0552, 0.6291], ["O", 0.0863, 0.3568, 0.6559], ["Ti", 0.554, 0.2345, 0.8986], ["O", 0.2063, 0.9728, 0.6214], ["O", 0.5936, 0.0998, 0.7737], ["Ti", 0.6765, 0.9459, 0.593], ["O", 0.3681, 0.4137, 0.82], ["O", 0.0254, 0.7414, 0.8603], ["Ti", 0.415, 0.5472, 0.7052], ["O", 0.9245, 0.4364, 0.8661], ["O", 0.3118, 0.2297, 0.6568], ["O", 0.9987, 0.8515, 0.6217], ["O", 0.1398, 0.5796, 0.6033], ["O", 0.3081, 0.0232, 0.7115], ["O", 0.8392, 0.6006, 0.6381], ["Ti", 0.5621, 0.2723, 0.7478], ["Ho", 0.2167, 0.8254, 0.8358], ["Ti", 0.3762, 0.3814, 0.5145], ["O", 0.2374, 0.6512, 0.8035], ["O", 0.0639, 0.9581, 0.8369], ["O", 0.3661, 0.378, 0.9844], ["O", 0.1308, 0.133, 0.989], ["Ho", 0.4575, 0.0474, 0.825], ["O", 0.9847, 0.1386, 0.5855], ["Ho", 0.3893, 0.0457, 0.6463], ["O", 0.3864, 0.8424, 0.6705], ["Ti", 0.2514, 0.2611, 0.8528], ["O", 0.5371, 0.6107, 0.6654], ["O", 0.9071, 0.4514, 0.6989], ["Ti", 0.6651, 0.7005, 0.7791], ["Ti", 0.9834, 0.0931, 0.8096], ["O", 0.1615, 0.4048, 0.8397], ["O", 0.2051, 0.8013, 0.9079], ["O", 0.0549, 0.9971, 0.9252], ["O", 0.4622, 0.4748, 0.4786], ["Ti", 0.8848, 0.2724, 0.5893], ["O", 0.7276, 0.0204, 0.9495], ["O", 0.0287, 0.6947, 0.5403], ["Ti", 0.5041, 0.7653, 0.6395], ["O", 0.3209, 0.4861, 0.6552], ["O", 0.33, 0.9105, 0.7837], ["O", 0.5615, 0.6011, 0.8097], ["Ho", 0.9543, 0.6331, 0.7371], ["O", 0.8441, 0.2706, 0.6446], ["O", 0.6215, 0.3589, 0.6372], ["Ti", 0.6024, 0.1322, 0.507], ["O", 0.709, 0.2033, 0.4714], ["O", 0.8186, 0.4829, 0.9618], ["O", 0.9991, 0.7114, 0.9533], ["O", 0.4175, 0.2062, 0.8677], ["O", 0.5106, 0.9032, 0.6024], ["O", 0.5778, 0.0671, 0.688], ["Ti", 0.9965, 0.3724, 0.8224], ["O", 0.8716, 0.3668, 0.4479]]}, "definitions": "The barrier for holes is the channel's valence edge less the insulator's, and that for electrons is the insulator's conduction edge less the channel's. By our own rule, the glass's valence edge passes over one filled level for every 20 anions, which in oxides usually puts it 0.2 to 0.7 eV under the highest, and with nitrogen can put it further. Its conduction edge passes over up to as many empty levels that are spread over fewer than ten atoms.", "notes_on_the_results": {"why_null": "Most of this design's stacks have no gap, so charge can cross their interfaces and pin the line-up. The mean barriers are left null, as are those of each stack with no gap."}, "run_times": ["r²SCAN and HSE06 on the channel's crystal in our DFT code (8 atoms): 26 s on 16 vCPUs (Intel Xeon).", "melt, quench and vibrations of the glass with PET-MAD, 6 runs (116 atoms): 2,146 to 2,711 s each on 4 vCPUs (AMD EPYC).", "r²SCAN relaxation of the glass in our DFT code, 6 runs (116 atoms): 405 to 907 s each on 16 vCPUs (AMD EPYC, Intel Xeon).", "levels of the glass in our DFT code, once with HSE06 and twice with dielectric-dependent PBE0, 6 runs (116 atoms): 540 to 1,099 s each on 16 vCPUs (AMD EPYC, Intel Xeon).", "melt and quench of the insulator on the channel with PET-MAD, 10 runs (220 atoms): 567 to 1,197 s each on 16 vCPUs (AMD EPYC, Intel Xeon).", "r²SCAN relaxation of the stack in our DFT code, 10 runs (220 atoms): 163 to 429 s each on 16 vCPUs (AMD EPYC, Intel Xeon)."]}